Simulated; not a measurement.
{"formula": "YbPtSn", "space_group": "P-62m", "property": "relaxed structure and formation energy", "method": {"name": "r²SCAN", "program": "dft", "known_error": "On alloys and other crystals with few anions or none in our tests, it missed measured formation enthalpies by 0.05 eV per atom and volumes by 1.5% on average."}, "notes": ["A learned potential took the relaxation's first steps, and DFT finished it. No distortion of lower symmetry was looked for, except any that an order of spins or orbitals brings, so the crystal may be unstable against one.", "The values with spin–orbit coupling rest on a further run, with no atom moved. All the others leave it out.", "The hull is built from a list of measured and predicted phases of these elements, in the same method. Most of those were relaxed by a learned potential and then loosely by DFT, which in a few left the potential's cell as it was.", "In our tests the cohesive energies of 22 transition metals missed by 0.4 eV per atom on average, and a compound carries its elements' errors in proportion.", "The states at the Fermi level are averaged over about 0.1 eV.", "A label such as Pt1 counts that element's sites, in the structure's order.", "The formation energy is relative to fcc Yb, fcc Pt and grey Sn.", "A real form can lie above another if it is made at high pressure or temperature. DFT can also misrank two forms, as r²SCAN puts rutile above anatase, and hcp Co above bcc.", "r²SCAN binds trivalent Yb too weakly, by about 0.6 eV for each Yb atom beyond its usual error, and divalent YbCl₂ by 0.4, in our tests against measurement. It also puts Yb's filled 4f levels too high, which narrows the gap of a compound of divalent Yb or closes it. r²SCAN puts grey tin, the reference for Sn, about 0.1 eV per atom too far below white tin, the metal (against the real difference in Mehl et al., arXiv:2010.07168). So a metal's formation energy can be about 0.1 eV too high for each Sn atom, as our fit to measured intermetallics also finds, with a wide scatter. That changes its energy above the hull only where elemental Sn is a competing phase."], "caution": "Some of these results are doubtful; see the notes after them.", "values": {"formation_energy_eV_per_atom": -1.054, "energy_above_hull_meV_per_atom": 15, "cohesive_energy_eV_per_atom": 4.71, "band_gap_eV": 0.0, "states_at_fermi_level_per_eV_per_atom": 1.1, "unenhanced_sommerfeld_coefficient_mJ_per_K2_per_mol_of_atoms": 2.59, "density_g_per_cm3": 12.52, "volume_Å3_per_atom": 21.53, "magnetic_order": "none", "list_of_orders": [{"order": "no moments", "energy_meV_per_magnetic_atom": -0.4}, {"order": "spins opposed in 2/3 of the Yb–Yb pairs at 3.92 Å, none at 4.02 Å and 2/3 at 5.26 Å (0.2 μB on Yb)", "energy_meV_per_magnetic_atom": -0.1}, {"order": "parallel spins (0.1 μB on Yb)", "energy_meV_per_magnetic_atom": 0}, {"order": "spins opposed in none of the Yb–Yb pairs at 3.92 Å, all at 4.02 Å and none at 5.26 Å (0.2 μB on Yb)", "energy_meV_per_magnetic_atom": 1.0}], "formation_energy_with_spin_orbit_eV_per_atom": -1.06, "band_gap_with_spin_orbit_eV": 0.0, "states_at_fermi_level_with_spin_orbit_per_eV_per_atom": 1.98, "dimensions_of_bonding": 3, "is_polar": false, "nearest_neighbours_Å": {"Pt–Sn": 2.79, "Yb–Pt": 3.03}, "neighbours": {"Yb": "5 Pt (4 at 3.03 and 1 at 3.04 Å) and 6 Sn (2 at 3.20 and 4 at 3.34 Å)", "Pt1": "6 Sn at 2.79 Å and 3 Yb at 3.04 Å", "Pt2": "3 Sn at 2.80 Å and 6 Yb at 3.03 Å", "Sn": "4 Pt (2 at 2.79 and 2 at 2.80 Å), 6 Yb (2 at 3.20 and 4 at 3.34 Å) and 2 Sn at 3.35 Å"}, "shortest_distances_of_other_pairs_Å": {"Yb–Yb": 3.92}, "lowest_mixture_of_other_formulas": [{"formula": "Yb2Pt2Sn", "space_group": "P4/mbm", "share_of_atoms": 0.543, "formation_energy_eV_per_atom": -1.058, "structure_is_by_analogy": true}, {"formula": "Yb2Pt3Sn5", "space_group": "Pnma", "share_of_atoms": 0.388, "formation_energy_eV_per_atom": -0.799, "structure_is_from": "the Materials Project"}, {"formula": "Yb5Sn4", "space_group": "Pnma", "share_of_atoms": 0.07, "formation_energy_eV_per_atom": -0.779, "structure_is_from": "the Materials Project"}], "energy_above_that_mixture_meV_per_atom": -116}, "structure": {"cell": {"a": 7.455, "c": 4.025}, "sites": [["Yb", "3f", 0.4071, 0, 0], ["Pt", "1a", 0, 0, 0], ["Pt", "2d", "1/3", "2/3", 0.5], ["Sn", "3g", 0.7403, 0, 0.5]], "relaxed_in": "r²SCAN", "before_relaxation": {"source": "a calculated one from the Materials Project", "space_group": "P-62m", "cell": {"a": 7.499, "c": 4.068}, "sites": [["Yb", "3f", 0.4063, 0, 0], ["Pt", "1a", 0, 0, 0], ["Pt", "2d", "1/3", "2/3", 0.5], ["Sn", "3g", 0.7398, 0, 0.5]]}}, "notes_on_the_results": {"notes": ["The crystal lies 15 meV per atom above another structure of this formula, one built by analogy with a form of YPtSn, in space group Pnma. That structure has a formation energy of −1.069 eV per atom and 21.8 Å³ per atom, and is listed with 12 atoms in its primitive cell. On its own mesh of k-points, that structure's gap is zero in r²SCAN.", "The relaxed crystal is itself among the listed phases, one from the Materials Project, and the Materials Project or the COD lists a sample in its space group.", "This is the lowest state found from seven collinear starts. The list's distances and energies, per Yb, are from rougher runs with fewer k-points, on the structure relaxed from parallel spins. With the full k-points, and relaxed only where that promised a gain, this state lies 0.9 meV per Yb below parallel spins. Relaxing this order promised next to no gain, so its structure is the one to which the parallel start relaxed. The list leaves out further states, from +1.2 up.", "Spin–orbit coupling's change in the states at the Fermi level is so large that it may come from a sharp peak in the density of states, and is then unreliable."]}, "run_times": {"relaxation_and_ground_state": ["r²SCAN single point, 10 runs (9 atoms): from 18 s (225 k-points, light settings) to 3.9 min (225 k-points, spin-polarised, light settings) on 4 vCPUs (AMD EPYC), summing to 21 min.", "r²SCAN single point, 6 runs (spin-polarised): from 36 s (18 atoms, 5×5×5 k-mesh, light settings) to 4.2 min (18 atoms, 180 k-points, light settings) on 16 vCPUs, summing to 16 min.", "r²SCAN relaxation, 2 runs (9 atoms, 225 k-points, spin-polarised, 7 steps): 3.1 to 5.0 min each on 16 vCPUs (AMD EPYC).", "r²SCAN single point with band energies (9 atoms, 270 k-points, bands at 120 k-points): 24 s on 16 vCPUs (AMD EPYC).", "r²SCAN single point with density of states (9 atoms, 112 k-points, 896-point k-mesh for the density of states): 37 s on 4 vCPUs (AMD EPYC).", "r²SCAN+SOC single point with density of states (9 atoms, 112 k-points, 896-point k-mesh for the density of states): 98 s on 16 vCPUs (AMD EPYC).", "Together these used 8.4 vCPU-hours."]}}